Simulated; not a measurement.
{"formula": "LiErGe", "space_group": "P-62m", "property": "optical response and colour of a metal", "method": {"name": "r²SCAN", "program": "our DFT code", "known_error": "In our tests on 21 metals, its reflectance near 633 nm missed the measured one by 4 percentage points in the median, but by 19 to 28 in copper, TiN and AuAl₂, and in an earlier test by 38 in VN."}, "notes": ["The spectrum is that of independent particles, without local fields or spin–orbit coupling. The free electrons' damping isn't calculated, but taken as 0.1 eV. The transitions between bands are smeared by 0.1 eV, and their lifetimes, which would smooth peaks and dips, are left out.", "A reflectance is a flat surface's at normal incidence, and the colour is that of its mirror reflection in daylight. They and ε are means over polarisations. The film is free-standing and has that mean ε, and the sunlight is AM1.5G. The sphere is far smaller than the wavelength, and a value for a range is a mean over photon energy.", "The 4f electrons of Er are held in the core, so every transition from or to them is missing.", "The remaining notes are on the crystal's structure and ground state.", "Er is calculated as trivalent, with its 4f electrons held in the core, so their moment and levels are left out. Its PAW file is pslibrary's, regenerated with an added f projector that was set by agreement with VASP."], "caution": "Some of these results are doubtful; see the notes after them.", "values": {"unscreened_plasma_energy_of_free_electrons_eV": null, "polarisation_of_plasmon_and_onset": "none, as they are those of the mean ε", "lowest_plasmon_eV": null, "interband_onset_eV": null, "reflectance_percent": {"450 nm": 54, "550 nm": 47, "633 nm": 51, "650 nm": 50}, "permittivity_at_633_nm": {"ε1": 12, "ε2": 23}, "interband_ε2": {"0.5 eV": 13, "0.75 eV": 7.8, "1 eV": 9.4, "1.25 eV": 13, "1.5 eV": 16, "2 eV": 22, "3 eV": 15, "5 eV": 6.8}, "colour_CIELAB": {"L*": 76, "a*": 3, "b*": -4, "C*": 5}, "sunlight_absorbed_by_an_opaque_piece_percent": 52, "daylight_through_a_10_nm_film_percent": 22, "width_of_hyperbolic_range_eV": 0.0, "absorption_of_a_small_sphere_in_water_um2_per_um3": {"400 to 700 nm": 11, "700 to 1350 nm": 3.1}, "mean_interband_ε2_from_800_to_2500_nm": 11}, "structure": {"cell": {"a": 6.989, "c": 4.195}, "sites": [["Li", "3f", 0.2332, 0, 0], ["Er", "3g", 0.5763, 0, 0.5], ["Ge", "1b", 0, 0, 0.5], ["Ge", "2c", "1/3", "2/3", 0]], "relaxed_in": "r²SCAN", "starting_structure": "a calculated one from the Materials Project"}, "ground_state": {"method": "r²SCAN", "program": "our DFT code", "energy_above_hull_meV_per_atom": 0, "magnetic_order_without_4f_moments": "none"}, "notes_on_the_results": {"notes": ["In this method it is a semimetal, whose few free carriers depend on how the Fermi level is smeared. Their plasma energy comes out about 0.9 eV (0.7 across c and 1.4 along c), which is too rough to count as a value, and the plasmon gets none either.", "Up to 8 eV, the mean ε₂ of the transitions between bands has local peaks of 23 at 2.0 eV, 22 at 2.6 eV and 6.8 at 6.2 eV. It is already over 1 at 0.3 eV, the lowest energy that is looked at, so no onset is given.", "At 633 nm, depending on the polarisation, it reflects 54% across c and 44% along c, a contrast of 9 points by the unrounded values.", "The absorption of a small sphere of it in water has no strong, clear peak between 0.5 and 5 eV, but rises to 85 μm² per μm³ by 5 eV. The sphere's plasmon needs ε₁ near −3.5 and a small ε₂.", "From 3.86 eV to 4.96 eV, ε₁ is negative for one polarisation and positive for another, and that is the widest of several such stretches. But to count as hyperbolic it has to be larger in size than ε₂ in both, and no such range is 0.05 eV wide. Within that stretch it comes nearest at 4.44 eV, where ε is −2.8 + 7.4i across c and 2.6 + 6.8i along c.", "The remaining notes are on the crystal's structure and ground state.", "Learned potentials relaxed some other structures of this formula and put them higher, and DFT didn't calculate them, so one may still be lower.", "The ground state's bands, in r²SCAN, touch or overlap only slightly, and that functional can close a real gap."]}, "run_times": {"this_property": ["Our DFT code, r²SCAN single point with independent-particle optics (9 atoms, 539 k-points, 67 empty bands): 22 min on 4 vCPUs (AMD EPYC)."]}}